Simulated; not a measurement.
{"formula": "Fe2NiGa", "space_group": "F-43m", "property": "surface energy and work function", "of": {"face": "(1 1 0)", "termination": "Fe2NiGa, with Fe2NiGa at 2.02 Å beneath it as cut"}, "method": {"name": "r²SCAN on a slab", "program": "dft", "known_error": "In our r²SCAN tests on four faces of Fe and Ni, work functions were 0.25 to 1.0 eV too low, and Fe's mean surface energy matched measurement; other magnets' are untested."}, "notes": ["The slab was started in the crystal's magnetic order, and no other was tried at the face.", "The surface stress is rough: in our test on one face of a metal, it went from 0.8 to 1.9 N/m with the mesh and the thickness.", "The moments are sizes, for each element's outermost atoms, however deep those lie. Each is within a sphere whose radius is about 0.4 of its atom's shortest bond, so a change in that bond at the face changes the value by that alone.", "The cut breaks 25.9 Fe–Ga (2.48 to 2.86 Å), 25.9 Fe–Ni (2.48 to 2.86 Å), 8.6 Fe–Fe (2.48 Å) and 8.6 Ni–Ga (2.48 Å) bonds per nm², for the two new faces together.", "The slab is bare and stoichiometric. A learned potential (PET-OMat) chose its cut and starting positions, from which r²SCAN relaxed it. A reconstruction may have been missed, and no other thickness was tried.", "The remaining notes are on the crystal's structure and ground state.", "r²SCAN puts the magnetic metals Cr, Fe and Co too low in energy beside many of their compounds, so one that has been made can seem unstable, most of all where that element is among its competing phases.", "r²SCAN can give a metal moments that are too large, or that the real one lacks, and can choose the wrong order."], "values": {"surface_energy_J_per_m2": 1.96, "work_function_eV": 4.82, "tensile_surface_stress_averaged_over_directions_N_per_m": 2.3, "outer_atoms_move_out_from_slab_middle_A": {"Fe": {"least": -0.05, "greatest": 0.07}, "Ni": -0.11, "Ga": 0.14}, "moment_within_spheres_of_topmost_atoms_μB": {"Fe": 2.94, "Ni": 0.48}, "their_moment_within_spheres_in_the_crystal_μB": {"Fe": {"least": 2.2, "greatest": 2.86}, "Ni": 0.55}}, "structure": {"cell": {"a": 5.721}, "sites": [["Fe", "4a", 0, 0, 0], ["Fe", "4c", 0.25, 0.25, 0.25], ["Ni", "4b", 0.5, 0.5, 0.5], ["Ga", "4d", 0.75, 0.75, 0.75]], "relaxed_in": "r²SCAN", "starting_structure": "a calculated one from the Open Quantum Materials Database", "slab": {"atoms": 24, "thickness_A": 12.1, "surface_cell": {"a": 4.05, "b": 5.72, "gamma": 90.0}}}, "ground_state": {"method": "r²SCAN", "program": "dft", "energy_above_hull_meV_per_atom": 28, "magnetic_order": "ferromagnetic"}, "run_times": {"this_property": ["The learned potential PET-OMat, first guess at the structure, which DFT may not use (4 atoms): 10 s on 4 vCPUs (AMD EPYC).", "The learned potential PET-OMat, screening and relaxations of candidate slabs, 3 runs (at most 96 atoms): from 27 s (1 face) to 56 s (7 faces) on 16 vCPUs, summing to 1.9 min.", "r²SCAN relaxation in a fixed cell, 5 runs (spin-polarised, cell with vacuum): from 37 s (16 atoms, 81 k-points, 5 steps) to 6.0 min (32 atoms, 54 k-points, 5 steps) on 16 vCPUs, summing to 11 min.", "r²SCAN single point, 7 runs (spin-polarised): from 39 s (8 atoms, 2,300 k-points) to 4.3 min (32 atoms, 112 k-points, cell with vacuum) on 16 vCPUs, summing to 16 min.", "r²SCAN single point, 3 runs (4 atoms, spin-polarised): from 3.1 min (3,920 k-points) to 5.9 min (4,620 k-points) on 4 vCPUs (Intel Xeon), summing to 12 min.", "Together these used 8.6 vCPU-hours.", "These runs were for 5 cuts of its faces together."]}}